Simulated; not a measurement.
{"formula": "CsAsBrF3", "space_group": "P-1", "property": "orbital make-up of the electronic states", "method": {"name": "r²SCAN, with Löwdin's projections of the states", "program": "our DFT code", "known_error": "In our tests on 61 crystals, our DFT code and VASP agreed within 0.05 eV on a centre and 1 point on a share nine times in ten, but another choice of orbitals often changes a share by 10 to 60% of itself, and typically moves a centre by 0.1 eV, or by 0.3 for an early metal's d and 0.7 for a metal's p."}, "notes": ["Our DFT code projects the states on free atoms' orbitals, made orthogonal by Löwdin's method, and our own script averages over energy, so counts and shares are approximate.", "A shell's centre is the mean energy of the middle 80% of its filled states, over all its element's atoms, and its marks are the means around their 10% and 90% points. Its count includes its share of the bonds, so a formally empty shell has one too.", "What a shell has below the lowest energy that is counted, as in the 2s bands of N, O and F, is left out, so its count can be short.", "Energies are from the valence-band top, and states are counted down to −12 eV, or −17 for Cs 5p and As 4s. A shell may have gaps between its marks, so its centre is a mean and needn't be a level. Weight in a distant band can pull a mark far out, and the centre too.", "The shares of the highest filled and the lowest empty state are means over any states that are degenerate with them. Those within 0.3 eV can differ, since a flatter band nearby can outweigh that state.", "The rest of the states lies in shells that aren't named, such as most elements' outer s, or in no orbital, as between the atoms. Most metals' empty p shells aren't projected on, so their neighbours' counts and shares take in part of that weight.", "The empty d shell of Cs isn't projected on, so the other atoms' shares take in part of that weight.", "These states are calculated without spin–orbit coupling, which would split Br 4p and Cs 5p.", "The remaining notes are on the crystal's structure and ground state.", "The gap of a halide in r²SCAN is typically 25 to 35% too narrow, by our tests."], "caution": "The crystal's structure or ground state is in some doubt; see the notes after the results.", "values": {"filled_shells": {"Cs 5p": {"electrons_per_atom": 6.0, "centre_eV": -6.46, "lower_mark_eV": -6.8, "upper_mark_eV": -5.5}, "As 4s": {"electrons_per_atom": 1.6, "centre_eV": -7.72, "lower_mark_eV": -10.6, "upper_mark_eV": -1.2}, "As 4p": {"electrons_per_atom": 1.4, "centre_eV": -4.77, "lower_mark_eV": -6.5, "upper_mark_eV": -1.2}, "Br 4p": {"electrons_per_atom": 5.6, "centre_eV": -0.52, "lower_mark_eV": -1.6, "upper_mark_eV": -0.1}, "F 2p": {"electrons_per_atom": 5.6, "centre_eV": -4.6, "lower_mark_eV": -7.2, "upper_mark_eV": -3.3}}, "shares_within_0.3_eV_of_the_valence_band_top_percent": {"Br 4p": 80, "As 4s": 8, "F 2p": 6, "As 4p": 4, "the rest": 2}, "shares_within_0.3_eV_of_the_conduction_band_bottom_percent": {"As 4p": 64, "F 2p": 13, "Br 4p": 5, "As 4s": 1, "the rest": 17}, "shares_of_the_highest_filled_state_percent": {"Br 4p": 82, "As 4s": 7, "F 2p": 6, "As 4p": 4, "the rest": 1}, "shares_of_the_lowest_empty_state_percent": {"As 4p": 68, "F 2p": 14, "Br 4p": 4, "As 4s": 2, "the rest": 12}}, "structure": {"cell": {"a": 4.91, "b": 8.19, "c": 8.865, "alpha": 115.59, "beta": 97.34, "gamma": 107.05}, "sites": [["Cs", "2i", -0.0029, 0.3331, 0.1751], ["As", "2i", 0.34, 0.1476, 0.7111], ["Br", "2i", 0.5041, 0.7897, 0.5861], ["F", "2i", 0.2709, 0.7411, 0.1972], ["F", "2i", 0.3023, 0.1305, 0.9034], ["F", "2i", 0.328, 0.3852, 0.8056]], "relaxed_in": "r²SCAN", "starting_structure": "a calculated one from the Open Quantum Materials Database"}, "ground_state": {"method": "r²SCAN", "program": "our DFT code", "energy_above_hull_meV_per_atom": 0, "magnetic_order": "none"}, "notes_on_the_results": {"notes": ["The highest energy at which Cs 5p holds most of the states is −6.39 eV, and the next band begins 0.05 eV above that.", "The remaining notes are on the crystal's structure and ground state.", "Started from a learned potential's guess instead, DFT relaxes the crystal into another form, with space group C2/m and 23.91 Å³ per atom, which is 5 meV per atom lower."]}, "run_times": {"this_property": ["Our DFT code, r²SCAN single point with density of states (12 atoms, 96 k-points, 832-point k-mesh for the density of states): 69 s on 16 vCPUs (Intel Xeon)."]}}